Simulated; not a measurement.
{"formula": "Tl2Co(SO4)2·6H2O", "space_group": "P2_1/c", "property": "refractive index and optical absorption", "method": {"name": "r²SCAN+U by independent particles, moved to HSE06's gap, without excitons, local fields, phonons or spin–orbit coupling", "program": "dft", "known_error": "We have no test on magnets, and in our tests on 54 other crystals with direct gaps over 1.2 eV, it missed the refractive index measured below the gap by 3% on average."}, "notes": ["In a magnet one shift for all transitions is crude, and those within an ion's own shell, which colour many such crystals, are missing. If p, d or f levels of Tl form a band edge, spin–orbit coupling mixes them, which can brighten a weak or forbidden transition, though not one that parity forbids, and can shrink the spread between polarisations.", "The onsets share the error of HSE06's gap. In our tests on 44 magnetic insulators of 3d metals, HSE06 missed the measured gap, mostly an edge of absorption, by 0.7 eV on average, and was usually too wide.", "Coordinates of k are in the reciprocal axes of the conventional cell.", "The remaining notes are on the crystal's structure and ground state.", "In our tests on oxides, the gap in r²SCAN with a U missed measured ones by 0.5 eV on average, and was about as often too wide as too narrow.", "r²SCAN+U can choose the wrong magnetic order, or give one to a crystal that really has none."], "caution": "The crystal's structure or ground state is in some doubt; see the notes after the results.", "values": {"refractive_index_at_long_wavelengths": 1.64, "electronic_permittivity": 2.68, "refractive_index_at_589_nm": 1.66, "refractive_index_at_589_nm_by_polarisation": {"at 51° from c": 1.65, "along b": 1.66, "at 35° from a": 1.66}, "birefringence_at_long_wavelengths": 0.011, "birefringence_at_589_nm": 0.012, "abbe_number": 49, "onset_of_direct_absorption_at_1_per_μm_eV": 6.05, "onset_above_band_gap_eV": 1.01, "onset_of_direct_absorption_at_10_per_μm_eV": 6.63, "direct_absorption_at_589_nm_per_μm": 0, "efficiency_of_an_ideal_solar_cell_0.5_μm_thick_by_direct_absorption_percent": 0.0}, "measured": ["Measured: refractive index 1.6009 (Tutton's salt, at 589 nm, least principal value).", "Measured: refractive index 1.6176 (at 589 nm, middle principal value).", "Measured: refractive index 1.613 (powder, at 589 nm, middle principal value, grain immersion in white light).", "Measured: refractive index 1.6238 (at 589 nm, greatest principal value).", "Measured: size of the birefringence 0.0229 (monoclinic Tutton's salt, single crystal, at 589 nm)."], "structure": {"cell": {"a": 6.241, "b": 12.303, "c": 9.154, "beta": 106.01}, "sites": [["Tl", "4e", 0.3498, 0.1506, 0.6339], ["Co", "2a", 0, 0, 0], ["H", "4e", -0.0014, 0.1892, 0.8526], ["H", "4e", 0.0686, 0.5986, 0.7721], ["H", "4e", 0.0946, 0.1214, 0.2528], ["H", "4e", 0.323, 0.0908, 0.2179], ["H", "4e", 0.3254, 0.644, 0.5262], ["H", "4e", 0.3392, 0.5592, 0.4023], ["S", "4e", 0.2666, 0.6343, 0.0923], ["O", "4e", 0.0317, 0.1142, 0.8294], ["O", "4e", 0.0529, 0.6729, 0.1165], ["O", "4e", 0.1655, 0.1088, 0.1714], ["O", "4e", 0.2245, 0.5678, 0.9529], ["O", "4e", 0.3004, 0.5669, 0.4985], ["O", "4e", 0.3881, 0.5662, 0.2238], ["O", "4e", 0.4088, 0.729, 0.0819]], "relaxed_in": "r²SCAN+U (U = 2.3 eV on Co)", "starting_structure": "a calculated one from the Materials Project"}, "ground_state": {"method": "r²SCAN+U", "program": "dft", "energy_above_hull_meV_per_atom": 0, "magnetic_order": "ferromagnetic", "kind_of_order_is_decided_in_this_method": false}, "notes_on_the_results": {"notes": ["Every transition is moved up by 1.06 eV, which makes the least direct gap 5.05 eV, as in HSE06. That is also its band gap.", "The transition across r²SCAN+U's least direct gap, at the zone-boundary point k = (0, 0.5, 0.5), is forbidden or nearly so: its Kane energy 2|p|²/m is under 0.01 eV. The first transition at that point whose mean Kane energy is 1 eV or more lies 1.76 eV higher.", "Direct absorption that is under 1 per μm, but can still matter in a thick piece, begins at the least direct gap of 5.05 eV.", "Some polarisation reaches 1 per μm at 6.00 eV, and at 6.38 eV all of them do, a spread of 0.38 eV. The first polarisation lies at 29° from a and the last at 29° from c, 74° apart. In between, the strongest absorption falls back to 1.8 per μm, at 6.20 eV.", "Up to 12 eV, the mean ε₂, smoothed by 0.1 eV, has peaks of 2.8 at 7.7 eV, 2.8 at 8.8 eV and 2.6 at 11.1 eV.", "The remaining notes are on the crystal's structure and ground state.", "The magnetic order is undecided, since the lowest states are too close to rank with confidence."]}, "run_times": {"this_property": ["HSE06 single point with band energies (62 atoms, 12 k-points, bands at 7 k-points, spin-polarised): 99 s on 32 vCPUs (AMD EPYC).", "r²SCAN+U single point with independent-particle optics (62 atoms, 63 k-points, 322 bands, k·p interpolation between the k-points, spin-polarised): 2.8 min on 16 vCPUs (AMD EPYC).", "r²SCAN+U single point with independent-particle optics (62 atoms, 63 k-points, 1 k-point for the optics, 107 empty bands, spin-polarised): 4.4 min on 16 vCPUs (Intel Xeon).", "Together these used 2.8 vCPU-hours."]}}